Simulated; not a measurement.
{"formula": "CePaN2Te", "space_group": "I4mm", "property": "band gap and magnetic moments under pressure", "method": {"name": "r²SCAN, from cells of slightly less and more volume with the shape and atoms relaxed, at 0 K", "program": "dft", "known_error": "In our tests of r²SCAN on nine mostly stiff crystals without moments, the gap's dE/d ln V was on average 1.0 eV from the measured one and its dE/dP 7 meV per GPa, though a soft crystal's error per GPa can be many times that, and those tests say nothing of a magnet's slopes."}, "notes": ["The values leave out spin–orbit coupling.", "The remaining notes are on the crystal's structure and ground state.", "Few compounds of Pa have been made, so a missing competing phase is likelier than usual.", "r²SCAN leaves the 4f electron of trivalent Ce at the Fermi level, which can make an insulator a metal. A partly filled 4f shell has several states in r²SCAN, and a calculation can end in one that is up to 0.1 eV per atom above the lowest.", "The ground state's two gaps alone don't show whether spin–orbit coupling has inverted the bands.", "Beside the open 4f shell of trivalent Ce, Eu or Yb, the gap in r²SCAN usually opens at the 4f levels, and was 4 to 8 times too narrow in our tests on five oxides.", "r²SCAN can choose the wrong magnetic order, or give one to a crystal that really has none."], "caution": "The crystal's structure or ground state is in some doubt; see the notes after the results.", "structure": {"cell": {"a": 4.001, "c": 12.88}, "sites": [["Ce", "2a", 0, 0, 0], ["Pa", "2a", 0, 0, 0.3235], ["N", "4b", 0, 0.5, 0.3971], ["Te", "2a", 0, 0, 0.6619]], "relaxed_in": "r²SCAN", "starting_structure": "a calculated one from the Alexandria database"}, "values": {"gap_slope_with_pressure_meV_per_GPa": null, "gap_slope_with_log_volume_eV": null, "least_direct_gap_slope_with_log_volume_eV": null, "log_moment_slope_with_log_volume": null, "hydrostatic_bulk_modulus_GPa": null}, "ground_state": {"method": "r²SCAN", "program": "dft", "energy_above_hull_meV_per_atom": 0, "band_gap_eV": 0.11, "band_gap_with_spin_orbit_eV": 0.08, "magnetic_order": "ferromagnetic", "kind_of_order_is_decided_in_this_method": false}, "notes_on_the_results": {"notes": ["Under pressure the cell has a strain that costs next to nothing, so no slope is given.", "The remaining notes are on the crystal's structure and ground state.", "The magnetic order is undecided, since an order that lay near or below parallel spins in rougher runs has no final run on this structure.", "A distortion to a lower symmetry strains the crystal by up to 0.4% and shifts atoms by up to 0.01 Å, which is averaged out in the structure that is given."]}, "run_times": {"this_property": ["r²SCAN relaxation in a fixed cell, 5 runs (10 atoms, 200 k-points, spin-polarised): from 5.0 min (5 steps) to 8.8 min (6 steps) on 16 vCPUs (Intel Xeon), summing to 32 min."]}}